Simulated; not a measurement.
{"formula": "Sc5Mo", "space_group": "Cm", "property": "Bader charges", "method": {"name": "r²SCAN, with Bader's analysis of the density", "program": "our DFT code", "known_error": "In our tests on over 100 crystals, our DFT code's and VASP's mean charges of an element differed by 0.01 e in the median, and by about 0.3 e at most, in perchlorates, where our DFT code's match a calculation with all the electrons."}, "notes": ["Sites are numbered by element in the order of the structure's list, and are given only where an element's atoms differ by 0.05 e or more.", "A Bader charge is not an oxidation state: in a salt it's usually smaller, and in an alloy it also counts how the atoms share the space.", "Our own script averages the atoms' charges, and gives any maximum of the density on a bond between two like atoms of a non-metal or metalloid to those atoms.", "Electrons between the atoms, as in an electride, count as an atom's unless the density has a maximum there."], "caution": "The crystal's structure or ground state is in some doubt; see the notes after the results.", "structure": {"cell": {"a": 11.313, "b": 3.55, "c": 7.202, "beta": 108.33}, "sites": [["Sc", "2a", 0, 0, 0], ["Sc", "2a", -0.0051, 0, 0.579], ["Sc", "2a", 0.2809, 0, 0.7263], ["Sc", "2a", 0.3288, 0, 0.1768], ["Sc", "2a", 0.6549, 0, 0.3423], ["Mo", "2a", 0.6598, 0, 0.924]], "relaxed_in": "r²SCAN", "starting_structure": "a calculated one from the Alexandria database"}, "values": {"mean_charges_e": {"Sc": 0.68, "Mo": -3.42}, "charges_of_unlike_sites_e": {"Sc1": 0.87, "Sc2": 0.69, "Sc3": 0.49, "Sc4": 0.86, "Sc5": 0.51}, "mean_basin_volumes_Å3": {"Sc": 19.1, "Mo": 41.7}}, "ground_state": {"method": "r²SCAN", "program": "our DFT code", "energy_above_hull_meV_per_atom": 116, "magnetic_order": "antiferromagnetic", "kind_of_order_is_decided_in_this_method": false}, "notes_on_the_results": {"notes": ["The remaining notes are on the crystal's structure and ground state.", "The magnetic order is undecided, since the lowest states are too close to rank with confidence. DFT often gives a metal weak moments that the real one lacks, so this one's may not be real."]}, "run_times": {"this_property": ["Our DFT code, r²SCAN single point with Bader charges (12 atoms, 392 k-points, spin-polarised): 1.9 min on 16 vCPUs (AMD EPYC)."]}}